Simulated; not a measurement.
{"formula": "Ti3Pt", "space_group": "Pm-3n", "property": "pair of antisites", "of": {"defect": "Pt and Ti on each other's sites", "charge": 0}, "method": {"name": "r²SCAN supercell, relaxed in a fixed cell", "program": "dft", "known_error": "It wasn't checked against measurement; in seven tests a larger cell changed it by up to 0.34 eV, and may change it by more where the two atoms aren't neighbours or leave their sites."}, "notes": ["Two nearby atoms of unlike elements, from among Pt and Ti, were exchanged in a ferrimagnetic supercell of 64 atoms that repeats every 10.1 Å, and all atoms were relaxed in the fixed cell.", "The values leave out spin–orbit coupling."], "caution": "The crystal's structure or ground state is in some doubt; see the notes after the results.", "structure": {"cell": {"a": 5.034}, "sites": [["Ti", "6c", 0.25, 0, 0.5], ["Pt", "2a", 0, 0, 0]], "relaxed_in": "r²SCAN", "starting_structure": "a measured one from the Crystallography Open Database"}, "values": {"energy_to_exchange_two_nearby_atoms_eV": 1.6}, "ground_state": {"method": "r²SCAN", "program": "dft", "energy_above_hull_meV_per_atom": 0, "magnetic_order": "ferrimagnetic", "kind_of_order_is_decided_in_this_method": false}, "notes_on_the_results": {"notes": ["The cheapest pair is Pt–Ti (2.81 Å), whose exchange takes 1.60 eV.", "The mean distance to the atoms that were nearest to each site goes from 2.81 to 2.85 Å with Ti on Pt's site (11 Ti and 1 Pt, which end at 2.69 to 2.89 Å) and from 2.72 to 2.74 Å with Pt on Ti's site (3 Ti and 3 Pt, which end at 2.53 to 2.92 Å).", "The exchanged atoms' moments: Ti +0.0 μB, against −0.4 on its own site. Each is counted in a sphere whose size follows the atom's shortest bond, so part of a change can come from that. It changes the crystal's net moment by −3.96 μB.", "A learned potential (PET-OMat) gave DFT its first guesses, and found no other low minimum by pushing the atoms around this pair, leaving aside any in which it goes back. Also relaxed: another Pt–Ti (2.81 Å), 0.06 eV higher.", "The remaining notes are on the crystal's structure and ground state.", "The magnetic order is undecided, since the lowest states are too close to rank with confidence. DFT often gives a metal weak moments that the real one lacks, so this one's may not be real."]}, "run_times": {"this_property": ["The learned potential PET-OMat, relaxations of a supercell with an antisite pair (64 atoms, 2 defect positions): 20 s on 16 vCPUs (AMD EPYC).", "r²SCAN relaxation in a fixed cell, with its SCF unconverged (64 atoms, 3×3×3 k-mesh, spin-polarised): 28 min on 16 vCPUs (AMD EPYC).", "r²SCAN relaxation in a fixed cell (64 atoms, 3×3×3 k-mesh, spin-polarised, 5 steps): 3.5 h on 32 vCPUs (AMD EPYC).", "r²SCAN relaxation in a fixed cell, 4 runs (64 atoms, 3×3×3 k-mesh, spin-polarised): from 22 min to 39 min (both of those: 4 steps) on 16 vCPUs (AMD EPYC), summing to 1.9 h.", "r²SCAN single point, with its SCF unconverged, 8 runs (64 atoms, 3×3×3 k-mesh, spin-polarised): 21 to 36 min each on 16 vCPUs (AMD EPYC), summing to 3.5 h.", "r²SCAN single point, 10 runs (64 atoms, spin-polarised): from 21 min to 69 min (both of those: 3×3×3 k-mesh) on 32 vCPUs, summing to 6.4 h.", "r²SCAN single point (8 atoms, 6×6×6 k-mesh, spin-polarised): 29 s on 4 vCPUs (AMD EPYC).", "r²SCAN single point (8 atoms, 1,024 k-points, spin-polarised): 17 s on 16 vCPUs (AMD EPYC).", "Together these used 410 vCPU-hours.", "Its runs, timed or not, include those on the perfect crystal."]}}